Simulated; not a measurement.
{"formula": "TlCuS2", "space_group": "I-42d", "property": "band gap", "method": {"name": "HSE06, without phonons or spin–orbit coupling, but for the values that name the coupling", "program": "dft", "known_error": "In our tests HSE06 closed several narrow gaps, of up to 0.3 eV, and an optical one of 0.75 eV. A zero can also be false where the real crystal has a lower symmetry."}, "notes": ["The calculation keeps the crystal's symmetry, so it could miss a gap that needs orbitals or charges to order, or atoms to pair.", "The remaining notes are on the crystal's structure and ground state.", "r²SCAN puts Cu's and Ag's filled d levels too high, so such a compound's gap is typically 0.6 to 1.1 eV too narrow, and can close."], "structure": {"cell": {"a": 5.626, "c": 11.261}, "sites": [["Tl", "4a", 0, 0, 0], ["Cu", "4b", 0, 0, 0.5], ["S", "8d", 0.2966, 0.25, 0.125]], "relaxed_in": "r²SCAN", "starting_structure": "a measured one from the Crystallography Open Database"}, "values": {"band_gap_eV": 0.0, "band_gap_with_spin_orbit_eV": 0.0}, "ground_state": {"method": "r²SCAN", "program": "dft", "energy_above_hull_meV_per_atom": 1, "band_gap_eV": 0.0, "band_gap_with_spin_orbit_eV": 0.0, "magnetic_order": "none"}, "notes_on_the_results": {"notes": ["The bands touch, cross or nearly do, so any gap is under 0.05 eV.", "The band edges aren't followed once the gap has closed, so how far the bands overlap or have crossed is unknown.", "When HSE06 is made self-consistent with spin–orbit coupling, any gap is still under 0.05 eV."]}, "run_times": {"this_property": ["HSE06 single point with band energies (8 atoms, 75 k-points, bands at 2 k-points): 43 s on 16 vCPUs (AMD EPYC).", "HSE06 single point (8 atoms, 75 k-points): 26 s on 16 vCPUs (AMD EPYC).", "HSE06+SOC single point with band energies (8 atoms, 75 k-points, bands at 1 k-point): 3.1 min on 16 vCPUs (AMD EPYC).", "Together these used 67 vCPU-minutes."]}}